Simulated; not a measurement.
{"guest": "Cl", "face": "tetragonal WSi₂(112)", "about": "Cl in place of W, from the face inwards. That bears on whether it gathers at the face of a growing film of WSi2, or is buried in it. The face was cut from the crystal with a = 3.23, c = 7.86 Å, with Si outermost. Its outer atoms shift off their symmetric places, in patterns that lie within 0.02 eV a cell of one another.", "method": "Plane-wave PAW DFT in VASP 6.6.1, with its usual datasets at 450 eV. rev-vdW-DF2 made the structures, from the proposals of the learned potential PET-MAD. RPBE, BEEF-vdW and r²SCAN+rVV10 are single points on those, with all lengths scaled to each one's own lattice. The face is an ideal one, in a small cell with no other defect, and energies are electronic unless they say otherwise. The slab is W20Si48, 10.4 Å thick with its lowest 20 atoms held, in a cell of 0.83 nm² by 24 Å. Its k-mesh is 3×2 shifted for structures and 4×4 shifted for energies, which are extrapolated from a Gaussian smearing of 0.2 eV, and have a dipole correction. The slab's runs have no spin, and each state was tested for a magnet from one start in rev-vdW-DF2. Against rev-vdW-DF2's, lengths are +0.5% in RPBE, +0.0% in BEEF-vdW, -0.6% in r²SCAN+rVV10. The guest is counted from HCl less ½ H2, in the gas, and the atom that it replaces from solid W, which needn't be in equilibrium with this compound.", "search": "One W atom was replaced in each of 3 of its planes. At each site, PET-MAD relaxed 32 starts up to 1.5 Å off the site, and DFT the lowest one or two that stayed within 2.4 Å of it and left the other atoms on theirs. Any structure in which whole planes of the film had slid was set aside, even if lower, since these values are for the unfaulted film. The guest may be lower between the atoms, on top of the face, or where a neighbour has filled the site, none of which is sought here, and nor is any barrier.", "known_errors": ["Our check against measurements, mostly quoted ones, had only lone atoms in pure metals, with no halogen and only two on a lattice site. It added the interstitials' zero-point energies. For the deepest H's energy against the enthalpy of solution in the bulk, in 14 cases (H), rev-vdW-DF2 was off by a mean 0.11 eV (24% of their mean size), and by 21% in the changes between them, which met our mark. The first figure is 42% in RPBE, 52% in BEEF-vdW and 23% in r²SCAN+rVV10. For the face's state against the deepest, beside the enthalpy of segregation, in 15 cases (C, S, Si and H), rev-vdW-DF2 was off by a mean 0.29 eV (23% of their mean size), and by 56% in the changes between them, which missed our mark. The first figure is 25% in RPBE, 25% in BEEF-vdW and 30% in r²SCAN+rVV10. Those on a lattice site were off by 0.70 eV (50%) and 0.75 eV (79%), against measurements that we had marked beforehand as weak.", "In random samples, the differences between a case's states and tops moved by a mean 0.01 eV (1% of their mean size) and at most 0.10 eV, in 174 cases, with two more k-points each way in rev-vdW-DF2. Lone atoms' formation energies then moved by a mean 0.01 eV (1% of their mean size) and at most 0.14 eV, in 171 cases. The Bader charges' grid wasn't tested.", "Our DFT code, a second code with its own datasets, differed on the energies between states and tops by a mean 0.02 eV (1% of their mean size) and at most 0.14 eV, in 122 cases, and in r²SCAN+rVV10 by a mean 0.02 eV (1% of their mean size) and at most 0.15 eV, in 122 cases. It didn't repeat the formation energies.", "On lattice sites, a larger slab moved those differences in rev-vdW-DF2 by a mean 0.11 eV (13% of their mean size) and at most 0.53 eV, in 18 cases, and the formation energies by a mean 0.09 eV (5% of their mean size) and at most 0.59 eV, in 20 cases.", "Between the atoms, a larger slab moved those differences in rev-vdW-DF2 by a mean 0.08 eV (4% of their mean size) and at most 0.37 eV, in 9 cases, and the formation energies by a mean 0.05 eV (4% of their mean size) and at most 0.20 eV, in 9 cases.", "With three times the starts, on the same potential, 1 of 119 states and 1 of 15 tops were new or over 0.05 eV lower."], "sites": [{"site_under_the_outermost_atoms_Å": 1.2, "outcome": "No minimum was found with the guest on that site. DFT's starts ended 2 with the guest over 2.4 Å from the site."}, {"site_under_the_outermost_atoms_Å": 3.1, "the_guest_lies": "beside or over the vacancy, rather than in it", "formation_energy_eV": {"rev-vdW-DF2": 4.81, "RPBE": 5.57, "BEEF-vdW": 5.43, "r²SCAN+rVV10": 5.52, "range": "0.76 eV, 14% of their mean size", "signs": "agree"}, "energy_over_that_at_5.1_Å_eV": {"rev-vdW-DF2": -1.01, "RPBE": -1.02, "BEEF-vdW": -1.03, "r²SCAN+rVV10": -1.08, "range": "0.07 eV, 7% of their mean size", "signs": "agree"}, "in_rev-vdW-DF2": {"move_off_the_site_Å": 0.98, "height_over_the_clean_face's_outermost_atoms_Å": -2.7, "nearest_neighbours_Å": {"Si": [2.34, 2.34, 2.43, 2.43, 2.59]}, "bader_charge_e": -0.92, "largest_move_of_a_film_atom_Å": 0.74, "it_and_its_neighbours_Å": "Cl 0.00 0.00 -2.70; Si -0.01 -1.45 -0.87; Si -0.01 -1.44 -4.55; Si 2.41 -0.25 -2.51; Si -2.41 -0.25 -2.52; Si 0.00 1.06 -0.34"}}, {"site_under_the_outermost_atoms_Å": 5.1, "the_guest_lies": "beside or over the vacancy, rather than in it", "formation_energy_eV": {"rev-vdW-DF2": 5.82, "RPBE": 6.59, "BEEF-vdW": 6.46, "r²SCAN+rVV10": 6.6, "range": "0.78 eV, 12% of their mean size", "signs": "agree"}, "in_rev-vdW-DF2": {"move_off_the_site_Å": 0.82, "height_over_the_clean_face's_outermost_atoms_Å": -5.42, "nearest_neighbours_Å": {"Si": [2.11, 2.43, 2.46, 2.48, 2.48]}, "bader_charge_e": -1.01, "largest_move_of_a_film_atom_Å": 0.28, "it_and_its_neighbours_Å": "Cl 0.00 0.00 -5.42; Si 0.00 1.76 -6.57; Si 0.00 -0.76 -7.73; Si 0.00 1.60 -3.55; Si -2.43 0.35 -5.72; Si 2.43 0.34 -5.72"}}], "run_times": ["rev-vdW-DF2 single points on a crystal at several volumes in VASP, 2 runs (1 to 3 atoms): 327 to 403 s each on 16 vCPUs (AMD EPYC, Intel Xeon).", "RPBE single points on a crystal at several volumes in VASP, 2 runs (1 to 3 atoms): 21 to 76 s each on 16 vCPUs (AMD EPYC, Intel Xeon).", "BEEF-vdW single points on a crystal at several volumes in VASP, 2 runs (1 to 3 atoms): 228 to 552 s each on 16 vCPUs (AMD EPYC, Intel Xeon).", "r²SCAN+rVV10 single points on a crystal at several volumes in VASP, 2 runs (1 to 3 atoms): 94 to 250 s each on 16 vCPUs (AMD EPYC).", "a search with the learned potential PET-MAD, 4 runs (68 atoms): 63 to 181 s each on 16 vCPUs (AMD EPYC).", "rev-vdW-DF2 relaxation of a slab in VASP, with the learned potential PET-MAD choosing the steps, 8 runs (68 atoms): 499 to 1,942 s each on 16 vCPUs (AMD EPYC, Intel Xeon).", "rev-vdW-DF2 single point on a slab in VASP, with Bader's charges by critic2, 4 runs (68 atoms): 570 to 706 s each on 16 vCPUs (AMD EPYC, Intel Xeon).", "RPBE, BEEF-vdW and r²SCAN+rVV10 single points on a slab in VASP, 3 runs (68 atoms): 2,073 to 3,207 s each on 16 vCPUs (AMD EPYC).", "rev-vdW-DF2 test for spin in VASP, 3 runs (68 atoms): 1,015 to 1,093 s each on 16 vCPUs (AMD EPYC, Intel Xeon).", "rev-vdW-DF2 relaxation of a molecule, and its single points in four functionals, in VASP, 2 runs (2 atoms): 132 to 182 s each on 16 vCPUs (AMD EPYC)."]}